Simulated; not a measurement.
{"formula": "Rb2PdBrCl3", "space_group": "Amm2", "property": "electric field gradients and quadrupole couplings", "method": {"name": "r²SCAN+rVV10", "program": "dft", "known_error": "In our tests on 74 crystals, 83 quadrupole couplings of various elements lay typically 10% from the measured ones, and within 25% four times in five, though small ones can be far off."}, "notes": ["The gradients are for atoms at rest. Vzz is the tensor's principal value of largest size. A coupling is the size of eQVzz/h, for the isotope's tabulated quadrupole moment Q (Stone, IAEA, INDC(NDS)-0833, 2021). A site's number counts its element's sites in the structure's order.", "The remaining notes are on the crystal's structure and ground state.", "In our tests on compounds of Rh, Ir, Pd, Pt or Au with oxygen or a halogen, the gap in r²SCAN+rVV10 was typically 30 to 50% narrower than HSE06's, which may itself be too wide."], "values": {"sites": {"Rb": {"Vzz_1e21_V_per_m2": 1.63, "asymmetry": 0.65, "isotope": "87Rb", "quadrupole_coupling_size_MHz": 5.25, "highest_NQR_line_MHz": 2.81}, "Pd": {"Vzz_1e21_V_per_m2": null}, "Br": {"Vzz_1e21_V_per_m2": 39.6, "asymmetry": 0.12, "isotope": "79Br", "quadrupole_coupling_size_MHz": 296, "highest_NQR_line_MHz": 148}, "Cl1": {"Vzz_1e21_V_per_m2": 16.9, "asymmetry": 0.15, "Vzz_axis": "along c (towards a neighbouring Pd)", "isotope": "35Cl", "quadrupole_coupling_size_MHz": 33.4, "highest_NQR_line_MHz": 16.8}, "Cl2": {"Vzz_1e21_V_per_m2": 17.6, "asymmetry": 0.16, "Vzz_axis": "along b (towards a neighbouring Pd)", "isotope": "35Cl", "quadrupole_coupling_size_MHz": 34.7, "highest_NQR_line_MHz": 17.4}}}, "structure": {"cell": {"a": 4.307, "b": 10.518, "c": 9.992}, "sites": [["Rb", "4d", 0, 0.2399, 0], ["Pd", "2b", 0.5, 0, 0.252], ["Br", "2b", 0.5, 0, 0.4965], ["Cl", "2b", 0.5, 0, 0.0181], ["Cl", "4e", 0.5, 0.2204, 0.2514]], "relaxed_in": "r²SCAN+rVV10", "starting_structure": "a calculated one from the Open Quantum Materials Database"}, "ground_state": {"method": "r²SCAN+rVV10", "program": "dft", "energy_above_hull_meV_per_atom": 1, "magnetic_order": "none"}, "notes_on_the_results": {"notes": ["In 10²¹ V/m², Vzz comes out as −18.4 (asymmetry 0.00) at Pd. That isn't given as a value, since it's what is left of large parts that cancel, on which our codes have disagreed.", "By Löwdin's projections, Cl1's p orbital along the axis of Vzz holds 1.67 electrons, and the two across it 1.96 each on average; Cl2's p orbital along the axis of Vzz holds 1.65 electrons, and the two across it 1.96 each on average. These counts move charge from anions to cations, so they compare only between sites with like neighbours, and to about 0.03 electron. In our tests such counts followed large changes of a gradient, but not always those of about 10%."]}, "run_times": {"this_property": ["r²SCAN+rVV10 single point with electric field gradients (7 atoms, 168 k-points): 19 s on 4 vCPUs (Intel Xeon).", "r²SCAN+rVV10 single point (7 atoms, 168 k-points): 24 s on 4 vCPUs (Intel Xeon).", "Together these used 2.9 vCPU-minutes."]}}